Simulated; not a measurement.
{"property": "capture of carriers at a defect's level", "host": "α-quartz SiO₂", "formula": "SiO2", "space_group": "P3_221", "defect": "As on a site of Si next to S on a site of O", "symbol": "As_Si–S_O", "level": "(0/-1)", "method": "Every value is calculated by DFT, and not measured, in our plane-wave PAW DFT code. Each is under its method's name: the screened hybrid HSE06; DD-r²SCAN, which is r²SCAN with a share of 1/ε∞ = 0.417 of unscreened exact exchange; the middle-range hybrid HISS; or plain r²SCAN, whose gap is too narrow. The cell has 144 sites, on r²SCAN's lattice, with one mean-value k-point and smooth cutoffs centred on 510 eV (HSE06 and HISS) and 540 eV (DD-r²SCAN and r²SCAN). Each charge's start came from a search of many sites, shapes and spins in r²SCAN and HSE06, on an earlier build. HSE06 relaxed those starts. To find two states that a downhill path joins, one charge's structure is then given the other charge and relaxed. Each method relaxed both states at those spins, and followed each along the line through the minima, with closed shells kept unpolarised. Lower electronic states were searched for at both minima's structures, and not at the other points. The points take a looser SCF tolerance than the default, which moved a test's energy by under 0.2 meV. Where the carrier leaves its orbital on the defect, the difference of the two curves is extended as a straight line. Levels have Kumagai and Oba's correction (Phys. Rev. B 89, 195205), and count from that method's own band edges. The ions beyond the cell are added, as a second vibration that a point charge displaces, to the relaxation energies, Huang–Rhys factors, light, barriers and cross-sections. Cross-sections follow Alkauskas, Yan and Van de Walle (Phys. Rev. B 90, 075202), on each method's anharmonic curves. All take HSE06's electron–phonon coupling with the bands within 26 meV of the edge, uncorrected for the cell's charge, and a point charge's Sommerfeld factor at HSE06's harmonic mean mass. That analysis is by our own code. There is no spin–orbit coupling, dispersion term, vibrational entropy or narrowing of the gap by vibrations.", "lab_check": {"result": "This kind missed most of the marks that were set before it was compared with measurements. Only its levels passed. The figures are HSE06's, mostly for Si, Ge and GaN, and no gate oxide or silicon nitride was checked.", "levels": "Passed in HSE06 and DD-r²SCAN, and missed in the other two. 55 of 57 were found, and missed by 0.13 eV on average (10% of the gap), and by up to 0.67. DD-r²SCAN's missed by 0.13, HISS's by 0.18 and r²SCAN's by 0.28. Differences within a host missed by 0.14 eV, which is 90% of their mean size, though those over 0.2 eV had the right sign in 93% of pairs. The only three in oxides (Ga₂O₃ and ZnO) were all about 0.4 eV too shallow (34 to 71% of their depth). HSE06's gaps of GaN and AlN are 8% too narrow, and the other hybrids' 5 to 16% too wide. Oxides' gaps may be further off.", "relaxation_energies": "Missed. 20 were too large by 0.17 eV on average (53% of the measured mean), as an offset and not a factor, and the other hybrids' were larger still. In GaN about 0.07 eV of that comes from how the measured ones are defined. Changes within a host were good to 28%, and those over 0.1 eV had the right sign in 96% of pairs. Ten phonon energies were 37% too low, largely as they leave out the ions beyond the cell.", "light": "Missed. All 16 energies were too low, by 0.45 eV on average (17%; DD-r²SCAN's missed by 12% and HISS's by 11%) and by up to 1.3 in ZnO, though changes over 0.2 eV within a host all had the right sign. Ten widths in GaN were within 11% on average, but their order was unreliable.", "cross_sections": "Missed badly. 30 of 44 got a value. The 16 that release under three times their relaxation energy were off by a median factor of 10, and by up to 10⁵. The other 14 were off by a median factor of about 6,000, and by up to 10¹⁰ or more, nearly all too low, as were all 7 at attractive centres.", "barriers": "Missed. The cross-sections' own had a value for only 11, which missed by 0.02 eV on average, or as much as their size. Of the 16 classical barriers on the curves, 8 were under 0.1 eV, and the rest were 0.12 to 2.3 eV. So a high barrier or a small cross-section here doesn't show that the real capture is slow."}, "known_error": "A random sample, of 69 levels of 25 defects, was repeated in HSE06 in a cell about twice as large, at one k-point. In gaps over 2 eV the levels moved by 0.3% of the gap on average, the relaxation energies by 1.5% of their mean and the barriers by 5% of theirs. In narrower gaps those were 1.3%, 7% and 27%, the last mostly in a few cases. Cross-sections typically moved under twofold, but at worst by over 10⁵ (in Ge). By the later, fuller set of those repeats, about one in nine distances between the minima, and one in seven Huang–Rhys factors, moved by 10% or more. Searching 26 crossings in all coordinates changed their barriers by about 20% of their mean, and lowered 5 by over 0.1 eV. In a small cell, VASP's HSE06 repeated 172 sums of the two relaxation energies to 0.3% of their mean in the wider gaps, and to 0.5% in the narrower. In one more it ended in another electronic state, and was 55% higher. A barrier that rests on an extended curve is rough. Searching 61 defects again, with three times the random moves, found a lower state at 7 of their 183 stable charges (4%).", "definitions": "Q is the mass-weighted distance along the straight line from the higher charge's minimum (x = 0) to the lower's (x = 1). A charge's relaxation energy is its energy at the other's structure above its own minimum. Its phonon energy is from the cell's curvature along Q about that minimum, and its Huang–Rhys factor counts the phonons in its relaxation. A barrier on the curves is the least classical energy at which the two states meet, with the carrier at its band's edge. Tunnelling or a crossing off the line can make a real activation energy far lower, and a repulsive centre's field adds to it. Marcus's is (released − λ)²/4λ, for the mean relaxation energy λ, where the two are within twofold. A capture is inverted if it releases more than the final charge's relaxation energy. Light's energies are vertical ones, between the level and that band's edge. They're given where they lie in the gap and both charges keep the carrier on the defect, and don't show that it glows. A width is at half height, for a Gaussian. It takes one vibration along the line for all those in the cell, and so is narrower than they would give wherever soft and stiff ones both take part. A cross-section is for direct capture by many phonons alone, into one final structure, and is the coefficient over √(3kT/m), with the density-of-states mass. It leaves out capture through excited or hydrogen-like states, other vibrations, Auger capture and light, so a real one can be far larger. The carrier is taken to be in its band, though many oxides trap holes by themselves. A host's atom between the sites, with an empty site beside it, has sometimes just swung aside by about 1 Å, with its bonds whole. A small v is a vacancy.", "notes_with_values_in_HSE06_unless_they_name_another_method": ["Some of these results are doubtful; see the notes after them."], "band_gap_eV": {"HSE06": 7.82, "DD-r²SCAN": 10.58, "HISS": 8.97, "r²SCAN": 6.61}, "level_above_valence_band_eV": {"HSE06": 4.06, "DD-r²SCAN": 5.87, "HISS": 4.77, "r²SCAN": 3.19}, "distance_between_the_minima_u½Å": {"HSE06": 4.02, "DD-r²SCAN": 3.99, "HISS": 4.05, "r²SCAN": 3.98}, "longest_move_of_an_atom_Å": {"HSE06": 0.34, "DD-r²SCAN": 0.34, "HISS": 0.34, "r²SCAN": 0.34}, "part_of_each_relaxation_energy_from_ions_beyond_the_cell_eV": 0.33, "states": [{"charge": 0, "net_spin_μB": 1, "structure_in_HSE06": "One As lies 0.40 Å from a 4-fold site of Si, with 3 O at 1.75 to 1.83 Å and 1 S at 2.17 Å. One S lies 0.59 Å from a 2-fold site of O, with 1 Si at 2.10 Å and 1 As at 2.17 Å. Those two atoms are 2.17 Å apart.", "relaxation_energy_eV": {"HSE06": 1.48, "DD-r²SCAN": 1.65, "HISS": 1.62, "r²SCAN": 1.37}, "phonon_energy_meV": {"HSE06": 24, "DD-r²SCAN": 26, "HISS": 25, "r²SCAN": 23}, "Huang_Rhys_factor": {"HSE06": 51.0, "DD-r²SCAN": 54.0, "HISS": 54.0, "r²SCAN": 48.0}}, {"charge": -1, "net_spin_μB": 0, "structure_in_HSE06": "One As lies 0.67 Å from a 4-fold site of Si, with 3 O at 1.81 to 1.98 Å and 1 S at 2.27 Å. One S lies 0.55 Å from a 2-fold site of O, with 1 Si at 2.07 Å and 1 As at 2.27 Å. Those two atoms are 2.27 Å apart.", "relaxation_energy_eV": {"HSE06": 1.8, "DD-r²SCAN": 1.99, "HISS": 1.96, "r²SCAN": 1.71}, "phonon_energy_meV": {"HSE06": 29, "DD-r²SCAN": 30, "HISS": 30, "r²SCAN": 28}, "Huang_Rhys_factor": {"HSE06": 53.0, "DD-r²SCAN": 57.0, "HISS": 57.0, "r²SCAN": 51.0}}], "electron_capture": {"reaction": "As_Si–S_O(0) + e⁻ → As_Si–S_O(-1)", "centre": "neutral", "energy_released_eV": {"HSE06": 3.77, "DD-r²SCAN": 4.71, "HISS": 4.21, "r²SCAN": 3.41}, "Marcus's_barrier_eV": {"HSE06": 0.69, "DD-r²SCAN": 1.15, "HISS": 0.81, "r²SCAN": 0.57}, "emitted_light_eV": {"HSE06": 1.97, "DD-r²SCAN": 2.72, "HISS": 2.24, "r²SCAN": 1.71}, "its_width_at_0_K_eV": {"HSE06": 0.66, "DD-r²SCAN": 0.7, "HISS": 0.69, "r²SCAN": 0.65}, "absorbed_light_that_frees_the_carrier_eV": {"HSE06": 5.24, "DD-r²SCAN": 6.36, "HISS": 5.82, "r²SCAN": 4.78}, "doubts_on_the_cross_section": "With the coupling at As_Si–S_O(0) instead, HSE06 gives 1.3e-21 cm².", "direct_multiphonon_cross_section_at_300_K_cm²": {"HSE06": 3.2e-20, "DD-r²SCAN": 8.8e-24, "HISS": 3.2e-21, "r²SCAN": 3.8e-19}, "its_range_among_the_hybrids_in_decades": 3.6, "in_HSE06": {"coupling_eV_per_u½Å": 0.017, "coupling_taken_at": "As_Si–S_O(-1)", "Sommerfeld_factor_at_300_K": 1.0, "coefficient_at_300_K_cm³_per_s": 5.3e-13, "cross_section_cm²": {"150 K": 3.6e-21, "450 K": 2.1e-19}, "its_activation_energy_near_300_K_eV": 0.11}}, "hole_capture": {"reaction": "As_Si–S_O(-1) + h⁺ → As_Si–S_O(0)", "centre": "attractive", "energy_released_eV": {"HSE06": 4.06, "DD-r²SCAN": 5.87, "HISS": 4.77, "r²SCAN": 3.19}, "barrier_rests_on_an_extended_curve_in": "HSE06, DD-r²SCAN, HISS and r²SCAN", "barrier_on_the_curves_eV": {"DD-r²SCAN": "over 2.5"}, "Marcus's_barrier_eV": {"HSE06": 0.89, "DD-r²SCAN": 2.25, "HISS": 1.24, "r²SCAN": 0.45}, "emitted_light_eV": {"HSE06": 2.58, "DD-r²SCAN": 4.22, "HISS": 3.15, "r²SCAN": 1.82}, "its_width_at_0_K_eV": {"HSE06": 0.6, "DD-r²SCAN": 0.63, "HISS": 0.62, "r²SCAN": 0.58}, "absorbed_light_that_frees_the_carrier_eV": {"HSE06": 5.85, "DD-r²SCAN": 7.86, "HISS": 6.73, "r²SCAN": 4.9}, "doubts_on_the_cross_section": "With the coupling at As_Si–S_O(-1) instead, HSE06 gives under 1e-24 cm². An attractive centre often captures much faster through its hydrogen-like states.", "direct_multiphonon_cross_section_at_300_K_cm²": {"HSE06": 2.7e-23, "DD-r²SCAN": "under 1e-24", "HISS": "under 1e-24", "r²SCAN": 6.7e-19}, "in_HSE06": {"coupling_eV_per_u½Å": 0.017, "coupling_taken_at": "As_Si–S_O(0)", "Sommerfeld_factor_at_300_K": 63.0, "coefficient_at_300_K_cm³_per_s": 1.6e-16, "cross_section_cm²": {"150 K": 8.9e-24, "450 K": 1.5e-22}, "its_activation_energy_near_300_K_eV": 0.08}}, "agreement_between_methods": {"the_level_lies": {"in the gap's upper half": "HSE06, DD-r²SCAN and HISS", "in the gap's lower half": "r²SCAN"}, "the_lower_barrier_on_the_curves_is": {"the electron's": "HSE06, DD-r²SCAN, HISS and r²SCAN"}, "the_electron's_capture_is": {"inverted": "HSE06, DD-r²SCAN, HISS and r²SCAN"}, "the_hole's_capture_is": {"inverted": "HSE06, DD-r²SCAN, HISS and r²SCAN"}, "range_of_λ_among_the_hybrids_as_percent_of_its_mean": 10}, "atoms_in_HSE06": {"orbital_that_takes_the_carrier": "By Löwdin's projections at x = 0.5 and one k-point, which can make like atoms differ, it has 44% on As1 (mostly s), 19% on O2 (mostly p), 17% on O3 (mostly p) and 9% on S1 (mostly p), and 0% on the half of the atoms that is furthest from the defect.", "bonds_and_near_distances_that_change_most_Å_from_0_to_-1": ["O2–O3 3.58 → 3.88", "O3–As1 1.830 → 1.975", "O2–As1 1.812 → 1.912", "As1–S1 2.175 → 2.267", "O1–As1 1.749 → 1.812", "Si1–O3 1.614 → 1.568", "O2–Si2 1.610 → 1.568"], "columns": "atom | place at x = 0, in Å from the defect's middle | move to x = 1, in Å | moments at x = 0 and 1, in μB | Bader charges likewise", "nearest_atoms": ["As1 | 0.48 0.61 -0.76 | 0.09 0.23 -0.12 | 0.41 0.00 | 2.09 1.74", "S1 | -0.48 -0.61 0.76 | 0.11 0.16 -0.03 | 0.07 0.00 | -0.99 -1.12", "O1 | 0.39 -0.53 -2.09 | 0.01 0.04 -0.01 | 0.04 0.00 | -1.45 -1.49", "O2 | -0.93 1.65 -1.21 | -0.25 -0.18 -0.14 | 0.20 0.00 | -1.43 -1.54", "O3 | 2.18 0.16 -0.26 | 0.07 -0.16 -0.02 | 0.18 0.00 | -1.44 -1.55", "Si1 | 2.90 -0.08 1.17 | 0.01 -0.07 -0.04 | 0.02 0.00 | 3.33 3.33", "Si2 | -1.48 2.42 -2.51 | -0.11 -0.03 -0.04 | 0.02 0.00 | 3.34 3.33", "O4 | -2.38 1.40 -3.37 | -0.10 0.12 -0.22 | 0.00 0.00 | -1.67 -1.68"]}, "curves_in_HSE06": {"columns": "x | Q in u½Å | the cell's energy in eV above its own minimum, of As_Si–S_O(0) | of As_Si–S_O(-1). Brackets mark a point that the curve leaves out, as one charge's electrons are changing their state there or before it, and a dash one that wasn't obtained.", "points": ["-1.85 | -7.42 | 2.665 | (6.582)", "-1.27 | -5.13 | 1.355 | (5.053)", "-0.78 | -3.12 | 0.563 | 3.717", "-0.35 | -1.42 | 0.127 | 2.470", "0.00 | 0.00 | 0.000 | 1.466", "0.25 | 1.01 | 0.070 | 0.861", "0.50 | 2.01 | 0.283 | 0.394", "0.75 | 3.02 | 0.643 | 0.100", "1.00 | 4.02 | 1.143 | 0.000", "1.30 | 5.21 | 1.900 | 0.142", "1.61 | 6.48 | (2.667) | 0.593", "1.94 | 7.82 | – | 1.384", "2.31 | 9.30 | – | 2.576"]}, "host_crystal": {"primitive_cell_Å": ["4.9192 0.0000 0.0000", "-2.4596 4.2602 0.0000", "0.0000 0.0000 5.4160"], "supercell_matrix": [[-2, 1, 0], [-2, -3, 0], [2, 1, 2]], "nearest_image_Å": 13, "means_over_directions_in_r²SCAN": {"optical_permittivity": 2.4, "static_permittivity": 4.5, "mean_longitudinal_optical_phonon_meV": 124}, "masses_of_one_band_and_valley_in_HSE06": {"electron": {"density_of_states": 0.49, "harmonic_mean": 0.49}, "hole": {"density_of_states": 4.2, "harmonic_mean": 3.0}}}, "notes_on_the_results": {"notes_with_values_in_HSE06_unless_they_name_another_method": ["This As_Si–S_O(0) lies 0.25 eV above the lowest that was found at that charge, and so is metastable. The level between the two charges' lowest states is at 4.30 eV from the valence band's edge.", "A level that involves a strongly relaxed state can depend on the cell. "]}, "run_times": ["HSE06 relaxation and search for lower electronic states in our DFT code, 4 runs (144 atoms): 18 to 24 s each on one H100.", "HSE06 in our DFT code: both charges' relaxations, the points of both curves, and the searches for lower electronic states (144 atoms): 117 s on one H100.", "HSE06 relaxation of the perfect supercell, and band edges in the primitive cell, in our DFT code (144 atoms): 15 s on one H200.", "HSE06 electron–phonon couplings with the band edges in our DFT code (144 atoms): 105 s on one H100.", "DD-r²SCAN in our DFT code: both charges' relaxations, the points of both curves, and the searches for lower electronic states (144 atoms): 181 s on one H100.", "DD-r²SCAN relaxation of the perfect supercell, and band edges in the primitive cell, in our DFT code (144 atoms): 14 s on one H200.", "HISS in our DFT code: both charges' relaxations, the points of both curves, and the searches for lower electronic states (144 atoms): 228 s on one H100.", "HISS relaxation of the perfect supercell, and band edges in the primitive cell, in our DFT code (144 atoms): 24 s on one H200.", "r²SCAN in our DFT code: both charges' relaxations, the points of both curves, and the searches for lower electronic states (144 atoms): 748 s on 32 vCPUs (AMD EPYC 9755).", "r²SCAN relaxation of the perfect supercell, and band edges in the primitive cell, in our DFT code (144 atoms): 10 s on 32 vCPUs (AMD EPYC)."]}